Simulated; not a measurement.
{"formula": "LaTaO4", "space_group": "P2_1/c", "property": "point defect", "of": {"defect": "interstitial Ta"}, "method": {"name": "HSE06 supercell at one k-point, with the atoms held where r²SCAN left them after a search in PBEsol, and corrected for its size", "program": "VASP 6.6.1, with our DFT code for the band gap and the permittivities, and pydefect 0.10.1 for the correction", "known_error": "This sort of defect wasn't checked systematically, but donors' levels deeper than 0.1 eV were 0.3 eV from measured ones on average, and anion vacancies' 0.5 eV."}, "notes": ["Charges from +5 to +1 were calculated, in a supercell of 48 atoms whose images lie 9.5 Å apart. There, at one mean-value k-point, away from Γ, VASP relaxed 13 defect structures with PBEsol, and then, with r²SCAN, the best at each charge that the defect held. A relaxation stops, often at its first step in the second functional, once it is predicted to gain under 4 meV more in the first or 8 meV in the second, and that gain is counted. One that runs out of steps may have up to 50 meV left. The size correction (after Kumagai and Oba) uses a static permittivity of 28 to 120 by axis.", "Only its likeliest places were calculated, so a lower one may have been missed. Only the nearest neighbours are listed, so longer bonds may be left out.", "In such a compound of Ta, HSE06's gap may be too wide as well as too narrow, and the levels' depths err with it.", "The remaining notes are on the crystal's structure and ground state.", "In a wide-gap oxide of Ti, V, Nb, Ta, Mo or W, the gap in r²SCAN is typically 0 to 15% below the measured edge of absorption, by our tests."], "caution": "Some of these results are doubtful; see the notes after them.", "structure": {"cell": {"a": 7.67, "b": 5.576, "c": 7.822, "beta": 101.4}, "sites": [["La", "4e", 0.1552, 0.2275, 0.4027], ["Ta", "4e", 0.3329, 0.7344, 0.197], ["O", "4e", 0.1183, 0.5171, 0.1686], ["O", "4e", 0.1649, -0.01, 0.1368], ["O", "4e", 0.332, 0.6662, 0.9479], ["O", "4e", 0.4474, 0.083, 0.7894]], "relaxed_in": "r²SCAN", "starting_structure": "a measured one from the Crystallography Open Database"}, "values": {"host_band_gap_eV": 5.03, "stable_charges": [5, 3, 1, 0], "further_charges_may_be_stable": true, "transition_levels": [{"charges": "+5/+3", "above_valence_band_eV": 3.9, "below_conduction_band_eV": 1.13}, {"charges": "+3/+1", "above_valence_band_eV": 4.31, "below_conduction_band_eV": 0.72}, {"charges": "+1/0", "above_valence_band_eV": null, "below_conduction_band_eV": null}]}, "ground_state": {"method": "r²SCAN", "program": "our DFT code", "energy_above_hull_meV_per_atom": 0, "magnetic_order": "none"}, "notes_on_the_results": {"notes": ["VASP then ran HSE06 on five of the defect's structures and on the perfect cell, with the atoms held. Those are the states that were stable in r²SCAN or might become so, with any other spin that lay lowest in PBEsol but that neither of the two could hold, and the hybrid hasn't tested any other charge. The valence-band top is the perfect cell's highest level, moved by r²SCAN's step from its k-point to the true top, and the gap of 5.0 eV is HSE06's by our DFT code. These values leave out spin–orbit coupling, which narrows the ground state's gap by 0.05 eV.", "As the Fermi level rises through the gap, the defect's charge goes from +5 to +3, then +1, then 0. (+5/+3) lies 3.90 eV above the valence-band top and 1.13 eV below the conduction-band bottom. It takes more than one electron at once, but there the charge +4 lies 0.09 eV higher, so near that a negative U isn't shown. (+3/+1) lies 4.31 eV above the valence-band top and 0.72 eV below the conduction-band bottom. It takes more than one electron at once, but there the charge +2 lies 0.02 eV higher, so near that a negative U isn't shown. (+1/0) isn't settled: at a charge of 0, its electron might trap itself in so polar a crystal, and no distortion that would trap it was calculated. It isn't known whether the defect can turn negative.", "Counting from the valence-band top, the study from r²SCAN's energies, in the same gap, has (+5/+3) at 3.90 eV; (+3/+2) at 4.18 eV; (+2/+1) at 4.21 eV; (+1/0) not settled.", "At a charge of +3, it has 6 O at 2.01 to 2.20 Å. At a charge of +1, it has 7 O at 2.12 to 2.36 Å. At a charge of +5, it has 6 O at 1.93 to 2.11 Å, and one La atom has moved 1.3 Å away from it.", "Where Ta has a partly filled d or f shell, its levels are less sure, since its structures and spins come from semilocal functionals, and a hybrid too can misplace such a shell. At a charge of +5 the correction for the cell's size is 2.3 eV. It takes the charge as a point, and hasn't been tested here at so high a charge, so what rests on that state is less sure than usual."]}, "run_times": {"this_property": ["Our DFT code, r²SCAN single point (24 atoms, 32 k-points): 9 s on 4 vCPUs (AMD EPYC 9R45).", "Our DFT code, HSE06 single point with band energies (24 atoms, 18 k-points, bands at 5 k-points): 2.4 min on 16 vCPUs (AMD EPYC).", "Our DFT code, r²SCAN single point with band energies (24 atoms, 54 k-points, bands at 4 k-points): 18 s on 4 vCPUs (Intel Xeon Platinum 8488C).", "Our DFT code, r²SCAN DFPT Γ-point phonons, permittivity and Born charges with their ground state (24 atoms, 32 k-points, further k-points of its own for the field's response): 7.3 min on 4 vCPUs (Intel Xeon Platinum 8488C).", "Our DFT code, r²SCAN DFPT Γ-point phonons with their ground state (24 atoms, 120 k-points): 90 s on 16 vCPUs (AMD EPYC).", "pydefect, finite-size charge corrections, 23 runs: 2 to 3 s each on 4 vCPUs (AMD EPYC), summing to 50 s.", "Its runs, timed or not, include those on the perfect crystal, and the semilocal search for the defect's structures."]}}